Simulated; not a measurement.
{"formula": "ZrAl8C7", "space_group": "R-3m", "property": "surface energy and work function", "of": {"face": "(1 0 -1 1)", "terminations": ["C, with Zr at 0.89 Å beneath it as cut", "Al, with C at 0.10 Å, Al at 0.20 Å, Al at 0.55 Å, C at 0.64 Å, Al at 0.75 Å, C at 0.91 Å, Al at 1.08 Å, C at 1.18 Å, Al at 1.28 Å and C at 1.46 Å beneath it as cut"]}, "method": {"name": "r²SCAN on a slab", "program": "dft", "known_error": "In our r²SCAN tests, work functions were 0.2 eV too low on average and up to 0.7 (37 faces of 16 crystals), and five elements' mean surface energies within 21% of measurement; compounds' are untested."}, "notes": ["The surface stress is rough: in our test on one face of a metal, it went from 0.8 to 1.9 N/m with the mesh and the thickness.", "The cut isn't flat, but goes round some atoms.", "The slab's two sides differ, so its energy and stress are their means, and any pair of numbers is in the order of the terminations.", "The slab is bare and stoichiometric. A learned potential (PET-OMat) chose its cut and starting positions, from which r²SCAN relaxed it, with its middle held. A reconstruction may have been missed, and no other thickness was tried."], "caution": "The crystal's structure or ground state is in some doubt; see the notes after the results.", "values": {"mean_surface_energy_J_per_m2": 2.12, "work_function_eV": [4.96, 4.22], "mean_tensile_surface_stress_averaged_over_directions_N_per_m": 0.4, "outer_atoms_move_out_from_slab_middle_A": [{"C": -0.23}, {"Al": -0.25}]}, "structure": {"cell": {"a": 3.343, "c": 57.824}, "sites": [["Zr", "3a", 0, 0, 0], ["Al", "6c", 0, 0, 0.1839], ["Al", "6c", 0, 0, 0.2544], ["Al", "6c", 0, 0, 0.3733], ["Al", "6c", 0, 0, 0.4438], ["C", "3b", 0, 0, 0.5], ["C", "6c", 0, 0, 0.217], ["C", "6c", 0, 0, 0.3095], ["C", "6c", 0, 0, 0.4066]], "relaxed_in": "r²SCAN", "starting_structure": "a calculated one from the Materials Cloud three-dimensional crystals database, as copied in the data set Massive Atomic Diversity", "slab": {"atoms": 64, "thickness_A": 11.6, "surface_cell": {"a": 3.34, "b": 19.37, "gamma": 94.9}}}, "ground_state": {"method": "r²SCAN", "program": "dft", "energy_above_hull_meV_per_atom": 11, "magnetic_order": "none"}, "notes_on_the_results": {"notes": ["The cut breaks 14.0 Al–C (1.96 to 2.17 Å), 4.7 Zr–Al (3.01 Å), 3.1 Al–Al (2.66 Å), 3.1 Zr–C (2.37 Å) and 3.1 Zr–Zr (3.34 Å) bonds per nm², for the two new faces together.", "Another cut of this face gives 2.19 J/m², as the mean of its two sides.", "The remaining notes are on the crystal's structure and ground state.", "The ground state's bands, in r²SCAN, touch or overlap only slightly, and that functional can close a real gap."]}, "run_times": {"this_property": ["The learned potential PET-OMat, first guess at the structure, which DFT may not use (16 atoms): 11 s on 4 vCPUs (AMD EPYC).", "The learned potential PET-OMat, screening and relaxations of candidate slabs, 3 runs (at most 112 atoms): from 38 s (1 face) to 3.6 min (14 faces) on 16 vCPUs (AMD EPYC), summing to 4.9 min.", "r²SCAN relaxation in a fixed cell, 4 runs (cell with vacuum): from 25 s (16 atoms, 121 k-points, 6 steps) to 14 min (64 atoms, 22 k-points, 8 steps) on 16 vCPUs, summing to 26 min.", "r²SCAN single point, 7 runs: from 10 s (16 atoms, 289 k-points, cell with vacuum) to 3.9 min (64 atoms, 51 k-points, cell with vacuum) on 16 vCPUs, summing to 10 min.", "r²SCAN single point with band energies (64 atoms, 51 k-points, bands at 16 k-points, cell with vacuum): 1.9 min on 16 vCPUs (AMD EPYC).", "Together these used 12 vCPU-hours.", "These runs were for 4 cuts of its faces together."]}}